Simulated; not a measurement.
{"material": "amorphous SiO₂/largely crystalline HfO₂ with an oxide layer of 75% Sr and 25% Ti", "family": "dipole layers between amorphous silica and largely crystalline hafnia", "design": {"dopant": "Ti", "codopant": "Sr", "share": 75}, "added_cations_1e14_per_cm2": {"Sr": 5.44, "Ti": 1.81}, "method": "Learned potentials made this structure. NEP89 quenched the two films, and PET-MAD relaxed them, and then, with every mass set to 25 u, melted the middle of the stack at 5000 K, held it at 3200 K for 4.5 ps, cooled it to 1400 K in 9 ps and then to 100 K, and relaxed it. r²SCAN at 500 eV (PAW, Γ point, dipole correction) then relaxed it for up to 12 steps, towards 0.12 eV/Å. Atoms tagged 0 stayed where the potentials put them, and those tagged 2 moved as one body. The undoped stacks' and crystalline oxides' values were calculated beforehand in the DFT code, with the same PAW files. A threshold shift is the vacuum step of a blank, which is the same stack with a layer of HfO₂, less this stack's.", "check_against_measurements": "This method missed its check: for six elements, differences between mean shifts were 0.32 V off, where 0.25 was allowed and predicting no change gives 0.44. That supports a large change's direction, and not its size. The other quantities are unchecked. Measured with Sr alone, in other stacks: the most negative of five caps of unknown dose (Kirsch et al., Applied Physics Letters, 2008), whose shifts were 0.25 to 0.6 V in size (Sivasubramani et al., VLSI Symposium 2007). Measured with Ti alone, in other stacks: about +0.25 V for 1 nm of its oxide (Maeng et al., Applied Physics Letters 96, 082905, 2010).", "limits": "There is no silicon channel, gate metal or fixed charge, and the layer was put at the interface by hand. The potentials have no explicit long-range electrostatics. PET-MAD's energies favour large dipoles more than r²SCAN's do, so it probably exaggerates differences between layers. The slab's free faces can set its gap. The melt's height is fixed by an assumed volume for each oxide, which the added thickness mostly repeats.", "note": "This is one small glass. Its step scatters from glass to glass by 0.6 to 1.2 V, depending on the layer, so only the mean of many is a prediction. A state's shares are as the DFT code divides it among the atoms, and another division would give other shares.", "zero_of_the_shifts": "The blank only adds HfO₂ to HfO₂, which should shift nothing, yet its vacuum step lies 0.26 ± 0.05 V from that of the stack with no layer, for an unknown cause. So the zero of these shifts is unsure by about that much, and those from the blank were mostly more negative than the measured ones.", "threshold_shift_of_all_cells_V": {"mean": -0.927, "standard_error": 0.08, "cells": 128, "mean_from_the_stack_with_no_layer": -0.662}, "r2SCAN": {"vacuum_step_hafnia_less_silica_eV": -0.767, "slab_gap_eV": 3.905, "highest_filled_state_shares": {"O": 0.93, "Si": 0.0, "Hf": 0.04, "Sr": 0.03, "Ti": 0.0}, "lowest_empty_state_shares": {"O": 0.23, "Si": 0.0, "Hf": 0.04, "Sr": 0.01, "Ti": 0.71}, "threshold_shift_V": -0.208, "largest_force_left_eV_per_angstrom": 0.047, "dopants": {"Sr": {"effective_coordination_number": 5.46, "oxygen_bond_angstrom": 2.511, "share_of_its_oxygens_on_Si": 0.35, "share_of_its_oxygens_on_Hf": 0.58}, "Ti": {"effective_coordination_number": 4.05, "oxygen_bond_angstrom": 1.843, "share_of_its_oxygens_on_Si": 0.0, "share_of_its_oxygens_on_Hf": 0.57}}, "Si_O_Si_bridges": 46, "oxygens_on_one_Si": 4, "O_O_bonds": 0}, "structure_from_the_learned_potentials": {"cell_angstrom": [10.5, 10.5, 29.0], "elements": "O O O O O O Si O Si Si Si O O O O O Si Si Si O O O O O O Si Si Si O O O Si O O O O Si O O O O Si O O O O Si Si O O Si Si O O Si O O O O O Si Si Si Si O O O Si O O O Si O O Hf O O Hf O Hf O O O Hf O Hf O O O O Hf O Hf Hf Hf Hf O O O O O O Hf O O O Hf O Hf O O O O Hf O O Hf Hf O O O Hf O O Hf O Hf O O O Hf Hf O O O Hf Hf O O O O Hf O O O O O O O Sr O Sr O Sr Ti Sr O Sr Ti O Sr O", "tags": "101110011011010001010010011000100001011110010000100011110011111001010101211122122221221112212111211211222111121122221212211221122111221221112221111111111111111111", "positions_angstrom": [[7.819, 2.697, 9.662], [5.072, 6.774, 6.425], [5.731, 5.739, 9.769], [8.051, 4.455, 11.668], [1.15, 8.298, 11.925], [7.881, 7.636, 6.088], [1.552, 8.604, 6.43], [3.627, 7.113, 10.304], [4.067, 5.545, 9.746], [4.148, 9.952, 6.263], [8.196, 0.222, 11.744], [3.388, 4.428, 10.615], [2.979, 3.093, 6.332], [4.085, 1.435, 12.678], [3.766, 5.393, 8.155], [9.77, 1.144, 8.52], [4.413, 2.364, 6.564], [4.537, 7.858, 11.416], [8.202, 1.289, 8.923], [3.988, 9.238, 12.118], [1.189, 4.68, 7.914], [5.832, 3.13, 6.256], [1.842, 0.329, 11.96], [2.469, 7.542, 7.295], [9.342, 5.638, 5.367], [1.005, 6.749, 11.51], [3.472, 0.237, 11.761], [9.357, 4.074, 5.813], [6.7, 7.83, 8.279], [0.802, 9.751, 7.294], [1.059, 6.577, 9.896], [0.252, 5.694, 8.775], [4.373, 0.968, 5.715], [9.897, 6.681, 7.774], [2.63, 5.498, 5.832], [8.106, 6.758, 10.272], [3.447, 0.871, 8.717], [8.324, 1.854, 12.055], [0.686, 9.818, 9.842], [9.742, 10.186, 11.995], [10.028, 6.19, 11.99], [7.42, 2.819, 6.536], [1.883, 1.278, 8.534], [5.932, 2.968, 11.509], [0.444, 3.66, 5.725], [4.423, 2.023, 8.152], [1.805, 4.212, 6.457], [0.62, 0.262, 8.533], [5.984, 8.15, 10.79], [3.784, 10.035, 7.855], [9.432, 7.019, 6.234], [6.34, 7.835, 6.702], [4.655, 6.71, 12.612], [9.793, 4.807, 9.756], [6.624, 7.097, 9.72], [2.045, 5.847, 12.41], [8.34, 2.939, 5.127], [7.462, 1.465, 7.469], [3.384, 6.066, 14.674], [3.814, 0.588, 10.247], [5.071, 2.784, 12.847], [8.943, 5.555, 10.929], [3.504, 5.655, 13.128], [3.541, 6.37, 6.88], [8.438, 3.956, 7.211], [7.176, 10.061, 12.731], [2.795, 9.296, 5.558], [7.529, 2.99, 11.221], [5.598, 9.187, 6.138], [7.896, 0.156, 10.074], [0.24, 7.899, 5.691], [0.676, 9.77, 11.446], [7.707, 3.118, 21.854], [10.484, 4.025, 13.854], [2.218, 6.65, 19.68], [1.908, 4.2, 16.249], [7.706, 10.119, 21.855], [3.868, 1.364, 22.352], [5.961, 9.788, 18.794], [1.203, 6.613, 23.447], [7.75, 1.366, 23.812], [10.235, 6.615, 22.053], [10.234, 3.115, 22.055], [7.473, 3.099, 19.78], [2.498, 4.864, 23.823], [1.203, 3.113, 23.447], [0.933, 6.349, 17.956], [5.96, 6.88, 18.613], [1.099, 8.276, 19.81], [7.75, 4.866, 23.81], [6.458, 3.113, 23.441], [3.658, 8.28, 20.132], [9.12, 4.864, 22.339], [2.358, 3.275, 19.748], [5.043, 4.858, 18.451], [7.64, 10.26, 19.727], [0.057, 1.364, 23.867], [8.952, 1.4, 20.166], [8.576, 10.406, 17.963], [5.311, 1.363, 23.873], [6.4, 4.841, 20.003], [8.756, 6.308, 18.152], [1.204, 10.113, 23.447], [0.056, 4.865, 23.869], [2.457, 6.617, 21.866], [3.643, 4.945, 20.127], [10.125, 4.782, 18.496], [8.727, 3.181, 18.198], [4.919, 1.278, 18.52], [10.233, 10.113, 22.056], [0.803, 0.107, 18.618], [6.348, 1.389, 20.041], [4.981, 10.114, 22.06], [6.457, 6.612, 23.44], [2.498, 1.367, 23.824], [5.31, 8.362, 23.872], [4.739, 8.426, 18.0], [9.12, 1.364, 22.34], [3.321, 1.362, 20.165], [2.455, 3.118, 21.864], [7.708, 6.618, 21.854], [7.604, 6.508, 19.722], [3.673, 3.137, 18.244], [2.498, 8.366, 23.821], [3.87, 8.363, 22.35], [8.92, 4.824, 20.228], [2.073, 6.106, 16.275], [5.31, 4.863, 23.872], [7.75, 8.365, 23.809], [1.888, 2.256, 14.431], [2.293, 9.937, 19.734], [9.924, 1.426, 18.104], [0.056, 8.362, 23.869], [4.981, 3.114, 22.06], [3.417, 6.665, 17.845], [6.457, 10.112, 23.442], [9.121, 8.364, 22.339], [8.052, 5.731, 14.663], [8.48, 8.386, 20.107], [1.108, 4.947, 19.996], [4.982, 6.613, 22.058], [3.868, 4.863, 22.351], [2.455, 10.12, 21.865], [0.782, 2.922, 18.578], [5.246, 8.567, 16.128], [4.01, 4.066, 13.15], [5.4, 4.881, 16.498], [5.904, 2.558, 14.175], [9.872, 4.557, 16.307], [1.673, 3.138, 12.157], [5.294, 1.221, 16.63], [6.01, 10.475, 14.782], [3.5, 10.095, 18.144], [5.889, 6.626, 15.008], [0.624, 3.054, 15.349], [3.912, 2.973, 15.726], [0.521, 6.866, 15.254], [7.435, 3.482, 16.085], [9.78, 5.533, 14.761], [6.13, 3.1, 18.263], [10.032, 8.401, 17.932], [10.042, 1.78, 16.13]]}, "structure_after_r2SCAN": {"cell_angstrom": [10.5, 10.5, 29.0], "elements": "O O O O O O Si O Si Si Si O O O O O Si Si Si O O O O O O Si Si Si O O O Si O O O O Si O O O O Si O O O O Si Si O O Si Si O O Si O O O O O Si Si Si Si O O O Si O O O Si O O Hf O O Hf O Hf O O O Hf O Hf O O O O Hf O Hf Hf Hf Hf O O O O O O Hf O O O Hf O Hf O O O O Hf O O Hf Hf O O O Hf O O Hf O Hf O O O Hf Hf O O O Hf Hf O O O O Hf O O O O O O O Sr O Sr O Sr Ti Sr O Sr Ti O Sr O", "tags": "101110011011010001010010011000100001011110010000100011110011111001010101211122122221221112212111211211222111121122221212211221122111221221112221111111111111111111", "positions_angstrom": [[7.812, 2.698, 9.651], [5.072, 6.774, 6.425], [5.727, 5.743, 9.766], [8.036, 4.45, 11.65], [1.112, 8.3, 11.919], [7.881, 7.636, 6.088], [1.552, 8.604, 6.43], [3.629, 7.127, 10.283], [4.065, 5.555, 9.748], [4.148, 9.952, 6.263], [8.161, 0.22, 11.732], [3.378, 4.434, 10.598], [2.979, 3.093, 6.332], [4.051, 1.456, 12.651], [3.766, 5.393, 8.155], [9.77, 1.144, 8.52], [4.413, 2.364, 6.564], [4.527, 7.869, 11.409], [8.202, 1.289, 8.923], [3.962, 9.246, 12.101], [1.189, 4.68, 7.914], [5.832, 3.13, 6.256], [1.814, 0.33, 11.956], [2.469, 7.542, 7.295], [9.342, 5.638, 5.367], [0.984, 6.752, 11.507], [3.442, 0.246, 11.756], [9.357, 4.074, 5.813], [6.7, 7.83, 8.279], [0.802, 9.751, 7.294], [1.058, 6.574, 9.89], [0.252, 5.694, 8.775], [4.373, 0.968, 5.715], [9.897, 6.681, 7.774], [2.63, 5.498, 5.832], [8.099, 6.759, 10.266], [3.447, 0.871, 8.717], [8.304, 1.849, 12.034], [0.673, 9.821, 9.84], [9.707, 10.181, 11.985], [10.015, 6.18, 11.969], [7.42, 2.819, 6.536], [1.883, 1.278, 8.534], [5.909, 2.968, 11.493], [0.444, 3.66, 5.725], [4.423, 2.023, 8.152], [1.805, 4.212, 6.457], [0.62, 0.262, 8.533], [5.974, 8.161, 10.782], [3.784, 10.035, 7.855], [9.432, 7.019, 6.234], [6.34, 7.835, 6.702], [4.636, 6.726, 12.603], [9.782, 4.807, 9.737], [6.616, 7.101, 9.724], [2.033, 5.861, 12.394], [8.34, 2.939, 5.127], [7.462, 1.465, 7.469], [3.353, 6.073, 14.668], [3.805, 0.579, 10.241], [5.042, 2.799, 12.832], [8.93, 5.548, 10.914], [3.485, 5.672, 13.127], [3.541, 6.37, 6.88], [8.438, 3.956, 7.211], [7.117, 10.071, 12.7], [2.795, 9.296, 5.558], [7.506, 2.987, 11.21], [5.598, 9.187, 6.138], [7.883, 0.153, 10.058], [0.24, 7.899, 5.691], [0.645, 9.773, 11.446], [7.648, 3.119, 21.839], [10.447, 4.016, 13.826], [2.171, 6.648, 19.665], [1.852, 4.219, 16.222], [7.647, 10.12, 21.84], [3.809, 1.365, 22.336], [5.91, 9.789, 18.772], [1.143, 6.614, 23.431], [7.691, 1.367, 23.796], [10.175, 6.616, 22.037], [10.174, 3.116, 22.039], [7.427, 3.096, 19.766], [2.438, 4.865, 23.807], [1.144, 3.114, 23.432], [0.882, 6.346, 17.936], [5.911, 6.884, 18.603], [1.055, 8.274, 19.791], [7.691, 4.866, 23.794], [6.398, 3.114, 23.426], [3.607, 8.282, 20.11], [9.061, 4.865, 22.324], [2.315, 3.278, 19.729], [4.999, 4.864, 18.444], [7.584, 10.257, 19.712], [-0.003, 1.364, 23.852], [8.901, 1.398, 20.147], [8.519, 10.415, 17.946], [5.251, 1.364, 23.857], [6.353, 4.839, 19.983], [8.702, 6.296, 18.133], [1.144, 10.114, 23.432], [-0.003, 4.866, 23.853], [2.397, 6.618, 21.85], [3.596, 4.948, 20.107], [10.078, 4.776, 18.491], [8.684, 3.177, 18.181], [4.869, 1.272, 18.509], [10.174, 10.114, 22.04], [0.754, 0.109, 18.615], [6.296, 1.386, 20.024], [4.922, 10.114, 22.044], [6.398, 6.613, 23.425], [2.438, 1.368, 23.808], [5.25, 8.363, 23.857], [4.686, 8.424, 17.986], [9.061, 1.365, 22.324], [3.279, 1.362, 20.14], [2.396, 3.119, 21.849], [7.648, 6.618, 21.839], [7.554, 6.507, 19.706], [3.618, 3.146, 18.216], [2.439, 8.367, 23.806], [3.81, 8.364, 22.334], [8.873, 4.823, 20.211], [2.014, 6.12, 16.261], [5.251, 4.864, 23.857], [7.69, 8.366, 23.794], [1.862, 2.271, 14.401], [2.246, 9.936, 19.724], [9.878, 1.422, 18.097], [-0.004, 8.363, 23.854], [4.922, 3.114, 22.044], [3.374, 6.658, 17.822], [6.398, 10.113, 23.426], [9.062, 8.364, 22.324], [8.001, 5.708, 14.607], [8.428, 8.385, 20.083], [1.061, 4.948, 19.982], [4.922, 6.614, 22.042], [3.809, 4.864, 22.336], [2.396, 10.12, 21.85], [0.736, 2.917, 18.576], [5.197, 8.566, 16.118], [3.987, 4.085, 13.123], [5.36, 4.872, 16.482], [5.867, 2.567, 14.16], [9.805, 4.537, 16.282], [1.633, 3.169, 12.163], [5.232, 1.223, 16.611], [5.927, 10.47, 14.767], [3.439, 10.086, 18.121], [5.864, 6.621, 15.021], [0.581, 3.05, 15.326], [3.865, 2.987, 15.719], [0.47, 6.846, 15.22], [7.383, 3.455, 16.082], [9.73, 5.511, 14.748], [6.08, 3.094, 18.253], [9.983, 8.403, 17.94], [10.024, 1.769, 16.119]]}, "run_times": ["melt and quench of 2 cells with the learned potential PET-MAD, 64 runs (162 atoms): 2,042 to 5,028 s each on 4 vCPUs (AMD EPYC, Intel Xeon).", "r²SCAN relaxation, 128 runs (162 atoms): 118 to 1,230 s each on 16 vCPUs (AMD EPYC, Intel Xeon).", "HSE06 single point, 4 runs (162 atoms): 370 to 527 s each on 16 vCPUs (AMD EPYC)."]}